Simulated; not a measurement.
{"formula": "CaMg3In7", "space_group": "Cmcm", "property": "orbital make-up of the electronic states", "method": {"name": "r²SCAN, with Löwdin's projections of the states", "program": "our DFT code", "known_error": "In our tests on 61 crystals, our DFT code and VASP agreed within 0.05 eV on a centre and 1 point on a share nine times in ten, but another choice of orbitals often changes a share by 10 to 60% of itself, and typically moves a centre by 0.1 eV, or by 0.3 for an early metal's d and 0.7 for a metal's p."}, "notes": ["Our DFT code projects the states on free atoms' orbitals, made orthogonal by Löwdin's method, and our own script averages over energy, so counts and shares are approximate.", "A shell's centre is the mean energy of the middle 80% of its filled states, over all its element's atoms, and its marks are the means around their 10% and 90% points. Its count includes its share of the bonds, so a formally empty shell has one too.", "Energies are from the Fermi level, and states are counted down to −17 eV. A shell may have gaps between its marks, so its centre is a mean and needn't be a level. Weight in a distant band can pull a mark far out, and the centre too.", "Densities of states are of both spins, and are converged to about 5%, except beside narrow peaks and in dips. Those at the Fermi level are averaged over about 0.1 eV, so beside a steep edge they take in its tail.", "The rest of the states lies in shells that aren't named, such as most elements' outer s, or in no orbital, as between the atoms. Most metals' empty p shells aren't projected on, so their neighbours' counts and shares take in part of that weight.", "The empty d shell of Ca is projected on for the shares, and not for the counts.", "The d shell of Ca is wide enough to take in part of the neighbours' states, so its weight at the Fermi level can be too high.", "These states are calculated without spin–orbit coupling, which would split In 5p."], "structure": {"cell": {"a": 3.355, "b": 24.052, "c": 13.603}, "sites": [["Ca", "4c", 0, 0.0925, 0.25], ["Mg", "4c", 0, 0.2394, 0.25], ["Mg", "8f", 0, 0.0761, 0.5024], ["In", "4c", 0, 0.3772, 0.25], ["In", "8f", 0, 0.1985, 0.591], ["In", "8f", 0, 0.3281, 0.5968], ["In", "8f", 0, 0.4932, 0.1373]], "relaxed_in": "r²SCAN", "starting_structure": "a calculated one from the Alexandria database"}, "values": {"filled_shells": {"In 5s": {"electrons_per_atom": 1.4, "centre_eV": -5.15, "lower_mark_eV": -8.2, "upper_mark_eV": -1.4}, "In 5p": {"electrons_per_atom": 2.3, "centre_eV": -2.88, "lower_mark_eV": -6.9, "upper_mark_eV": -0.5}}, "states_at_the_fermi_level_per_eV_per_atom": 0.36, "mean_states_per_eV_per_atom_in_ranges_from_the_fermi_level": {"−1.5 to 0 eV": 0.42, "−0.3 to 0 eV": 0.37, "0 to 0.3 eV": 0.37, "0 to 1.5 eV": 0.45}, "shares_at_the_fermi_level_percent": {"In 5p": 62, "In 5s": 16, "Ca 3d": 9, "the rest": 13}, "states_at_the_fermi_level_per_eV_per_atom_of_its_element": {"Ca 3d": 0.35, "In 5s": 0.089, "In 5p": 0.35}}, "ground_state": {"method": "r²SCAN", "program": "our DFT code", "energy_above_hull_meV_per_atom": 84, "magnetic_order": "none"}, "notes_on_the_results": {"notes": ["Within 1.5 eV of the Fermi level the density of states, per eV and atom and averaged over about 0.1 eV, is highest (0.54) at +1.45 eV. Within 1.5 eV of the Fermi level it is lowest (0.35) at +0.05 eV."]}, "run_times": {"this_property": ["Our DFT code, r²SCAN single point with density of states, 2 runs (22 atoms, 363 k-points, 2,000-point k-mesh for the density of states): 5.4 min each on 16 vCPUs (Intel Xeon).", "Of these, the runs added for the analysis of the shells (methods run: r²SCAN) used 86 vCPU-minutes.", "Of these, the runs added for the analysis of the Fermi level (methods run: r²SCAN) used 87 vCPU-minutes.", "A calculation may also rest on runs that weren't added for it."]}}